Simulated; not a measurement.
{"series": "Adatoms on two layers of pseudomorphic Ni on Cu(111)", "what_changes": "the adatom", "about": "These values are gathered from the members' own records, and the series may have further members that aren't given here. A pair of members is compared in the methods that have both. The methods disagree on it if two put it in opposite orders, each by more than any stated margin, and it's otherwise too close to tell if one is within that margin. Signs are counted likewise. A percentage is null where the mean size is within the margin. Agreement between methods doesn't show that they're right.", "quantities": [{"quantity": "barrier for hopping, in the easiest direction, in eV", "methods_and_checks": ["Plane-wave PAW in the DFT code. Sites and paths were searched on a learned potential that was corrected to each member's first method, and were converged in every semilocal one, while any hybrid's values are single points. A barrier for hopping is the highest saddle on the lowest route that was found from the adatom's lowest site to a copy of it, less that site's energy. On flat faces, mostly of metals, r²SCAN+rVV10's barriers have a median error of 26% against 87 measurements, which misses our mark of 20%. No strained, capped, alloyed or partly covered metal was among them."], "members": [{"member": "Co", "PBEsol": 0.134, "r²SCAN+rVV10": 0.076, "RPBE": 0.113}, {"member": "Ni", "PBEsol": 0.081, "r²SCAN+rVV10": 0.087, "RPBE": 0.086}, {"member": "Cu", "PBEsol": 0.07, "r²SCAN+rVV10": 0.081, "RPBE": 0.065}, {"member": "Ru", "PBEsol": 0.117, "r²SCAN+rVV10": 0.101, "RPBE": 0.1}], "agreement": {"margin": 0.02, "all methods": {"on_each_member's_sign": {"agree": 4, "disagree": 0}, "on_each_pair's_order": {"agree": 0, "disagree": 0, "too_close_to_tell": 6}}, "r²SCAN+rVV10 against PBEsol": {"on_each_member's_sign": {"agree": 4, "disagree": 0}, "on_each_pair's_order": {"agree": 0, "disagree": 0, "too_close_to_tell": 6}, "mean_difference": -0.0143, "mean_absolute_difference_as_percent_of_the_mean_size": 22.6, "mean_absolute_difference_in_changes_between_members_as_percent_of_their_mean_size": 100.4}, "RPBE against PBEsol": {"on_each_member's_sign": {"agree": 4, "disagree": 0}, "on_each_pair's_order": {"agree": 3, "disagree": 0, "too_close_to_tell": 3}, "mean_difference": -0.0095, "mean_absolute_difference_as_percent_of_the_mean_size": 11.9, "mean_absolute_difference_in_changes_between_members_as_percent_of_their_mean_size": 39.5}}}, {"quantity": "adsorption energy, in eV", "methods_and_checks": ["Plane-wave PAW in the DFT code. Sites and paths were searched on a learned potential that was corrected to each member's first method, and were converged in every semilocal one, while any hybrid's values are single points. An adsorption energy is from the clean slab and the free atom, and is negative where the atom binds. Against 26 measured adsorption energies of metal atoms, nearly all on metals, r²SCAN+rVV10's median error is 26% (0.53 eV; always guessing the measured median gives 15%), and it binds too strongly in 21. That misses our mark of 10%."], "members": [{"member": "Co", "PBEsol": -4.471, "r²SCAN+rVV10": -3.632, "RPBE": -3.204}, {"member": "Ni", "PBEsol": -4.27, "r²SCAN+rVV10": -3.552, "RPBE": -3.177}, {"member": "Cu", "PBEsol": -3.405, "r²SCAN+rVV10": -3.309, "RPBE": -2.551}, {"member": "Ru", "PBEsol": -5.492, "r²SCAN+rVV10": -4.591, "RPBE": -4.113}], "agreement": {"margin": 0.02, "all methods": {"on_each_member's_sign": {"agree": 4, "disagree": 0}, "on_each_pair's_order": {"agree": 6, "disagree": 0}}, "r²SCAN+rVV10 against PBEsol": {"on_each_member's_sign": {"agree": 4, "disagree": 0}, "on_each_pair's_order": {"agree": 6, "disagree": 0}, "mean_difference": 0.638, "mean_absolute_difference_as_percent_of_the_mean_size": 14.5, "mean_absolute_difference_in_changes_between_members_as_percent_of_their_mean_size": 39.2}, "RPBE against PBEsol": {"on_each_member's_sign": {"agree": 4, "disagree": 0}, "on_each_pair's_order": {"agree": 6, "disagree": 0}, "mean_difference": 1.15, "mean_absolute_difference_as_percent_of_the_mean_size": 26.0, "mean_absolute_difference_in_changes_between_members_as_percent_of_their_mean_size": 27.1}}}]}